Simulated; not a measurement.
{"formula": "C20H14Br2", "space_group": "P2_1/c", "property": "orbital make-up of the electronic states", "method": {"name": "r²SCAN+rVV10, with Löwdin's projections of the states", "program": "our DFT code", "known_error": "In our tests on 61 crystals, our DFT code and VASP agreed within 0.05 eV on a centre and 1 point on a share nine times in ten, but another choice of orbitals often changes a share by 10 to 60% of itself, and typically moves a centre by 0.1 eV, or by 0.3 for an early metal's d and 0.7 for a metal's p."}, "notes": ["Our DFT code projects the states on free atoms' orbitals, made orthogonal by Löwdin's method, and our own script averages over energy, so counts and shares are approximate.", "A shell's centre is the mean energy of the middle 80% of its filled states, over all its element's atoms, and its marks are the means around their 10% and 90% points. Its count includes its share of the bonds, so a formally empty shell has one too.", "Energies are from the valence-band top, and states are counted down to −12 eV, or −17 for C 2p and Br 4p. A shell may have gaps between its marks, so its centre is a mean and needn't be a level. Weight in a distant band can pull a mark far out, and the centre too.", "The shares of the highest filled and the lowest empty state are means over any states that are degenerate with them. Those within 0.3 eV can differ, since a flatter band nearby can outweigh that state.", "The rest of the states lies in shells that aren't named, such as most elements' outer s, or in no orbital, as between the atoms.", "These states are calculated without spin–orbit coupling, which would split Br 4p.", "The remaining notes are on the crystal's structure and ground state.", "In a crystal of molecules, the gap in r²SCAN+rVV10 was typically 35 to 45% narrower than by G₀W₀ in our tests."], "structure": {"cell": {"a": 4.714, "b": 20.944, "c": 8.691, "beta": 121.98}, "sites": [["C", "4e", 0.014, 0.0786, 0.3944], ["C", "4e", 0.0715, 0.0266, 0.32], ["C", "4e", 0.1856, 0.5847, 0.6524], ["C", "4e", 0.2158, 0.1517, 0.6548], ["C", "4e", 0.2359, 0.6375, 0.5749], ["C", "4e", 0.2671, 0.0982, 0.5736], ["C", "4e", 0.3061, 0.6152, 0.2089], ["C", "4e", 0.3732, 0.5091, 0.9117], ["C", "4e", 0.4271, 0.5636, 0.8286], ["C", "4e", 0.4616, 0.1706, 0.8258], ["H", "4e", -0.017, 0.178, 0.5824], ["H", "4e", 0.0497, 0.0596, 0.9261], ["H", "4e", 0.0444, 0.6531, 0.4403], ["H", "4e", 0.1247, 0.5126, 0.3154], ["H", "4e", 0.263, 0.6649, 0.2291], ["H", "4e", 0.4395, 0.616, 0.1375], ["H", "4e", 0.4696, 0.5938, 0.342], ["Br", "4e", 0.3864, 0.2431, 0.9313]], "relaxed_in": "r²SCAN+rVV10", "starting_structure": "a measured one from the Crystallography Open Database"}, "values": {"filled_shells": {"C 2p": {"electrons_per_atom": 3.1, "centre_eV": null, "lower_mark_eV": null, "upper_mark_eV": -1.7}, "H 1s": {"electrons_per_atom": 0.7, "centre_eV": -5.84, "lower_mark_eV": -9.7, "upper_mark_eV": -3.5}, "Br 4p": {"electrons_per_atom": 5.1, "centre_eV": -2.98, "lower_mark_eV": -6.2, "upper_mark_eV": -1.6}}, "shares_within_0.3_eV_of_the_valence_band_top_percent": {"C 2p": 92, "H 1s": 3, "Br 4p": 3, "the rest": 1}, "shares_within_0.3_eV_of_the_conduction_band_bottom_percent": {"C 2p": 91, "H 1s": 2, "Br 4p": 2, "the rest": 4}, "shares_of_the_highest_filled_state_percent": {"C 2p": 94, "H 1s": 3, "Br 4p": 2, "the rest": 1}, "shares_of_the_lowest_empty_state_percent": {"C 2p": 93, "H 1s": 2, "Br 4p": 2, "the rest": 4}}, "ground_state": {"method": "r²SCAN+rVV10", "program": "our DFT code", "energy_above_hull_meV_per_atom": 124, "magnetic_order": "none"}, "notes_on_the_results": {"notes": ["Part of C 2p lies far down, among the s bands, which pull its lower mark down to −12.3 eV, and can pull its centre too, which comes out at −5.79 eV, so neither is given as a value."]}, "run_times": {"this_property": ["Our DFT code, r²SCAN+rVV10 single point with density of states (72 atoms, 72 k-points, 288-point k-mesh for the density of states): 4.8 min on 16 vCPUs (Intel Xeon)."]}}